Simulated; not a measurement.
{"formula": "Cs9ScO4", "space_group": "I4/mcm", "property": "magnetic moments under pressure", "method": {"name": "r²SCAN+rVV10, from cells of slightly less and more volume with the shape and atoms relaxed, at 0 K", "program": "dft", "known_error": "In our tests of r²SCAN on three strongly magnetic metals, the net moment's fall with pressure was within 12% of the measured one in two of them, but three times too small in YFe₂, and in 29 crystals whose d ln m/d ln V was 1 or more, another meta-GGA found no magnetic order in half, and typically differed by a factor of two in the rest."}, "caution": "Some of these results are doubtful; see the notes after them.", "values": {"log_moment_slope_with_log_volume": -0.16, "hydrostatic_bulk_modulus_GPa": 3.7}, "structure": {"cell": {"a": 15.642, "c": 12.702}, "sites": [["Cs", "4c", 0, 0, 0], ["Cs", "8h", 0.0799, 0.5799, 0], ["Cs", "8h", 0.3351, 0.8351, 0], ["Cs", "16j", 0.2723, 0, 0.25], ["Sc", "4b", 0, 0.5, 0.25], ["O", "16l", 0.0722, 0.5722, 0.3432]], "relaxed_in": "r²SCAN+rVV10", "starting_structure": "a calculated one from the Open Quantum Materials Database"}, "ground_state": {"method": "r²SCAN+rVV10", "program": "dft", "energy_above_hull_meV_per_atom": 0, "magnetic_order": "ferromagnetic", "kind_of_order_is_decided_in_this_method": false}, "notes_on_the_results": {"notes": ["With 2% less and more volume (steps of 0.02 in ln V), and the shape and atoms relaxed, in the same magnetic order, the pressure changes by +0.08 and −0.07 GPa, which is a bulk modulus of 3.7 GPa. Each 1% of volume changes a by 0.43% and c by 0.14%.", "The integral of the spin density's size, which is 0.09 μB per atom, changes by +0.29% when squeezed and by −0.34% when stretched, so d ln m/d ln V is −0.16. The net moment changes by +0.010 and −0.014 μB per formula unit.", "A small strain leads to a lower energy, so the structure may be unstable, and these results are for it with its symmetry kept.", "The remaining notes are on the crystal's structure and ground state.", "The magnetic order is undecided, since the lowest states are too close to rank with confidence. DFT often gives a metal weak moments that the real one lacks, so this one's may not be real."]}, "run_times": {"this_property": ["r²SCAN+rVV10 relaxation in a fixed cell, 5 runs (28 atoms, 4×4×4 k-mesh, spin-polarised): from 1.7 min (1 step) to 6.3 min (4 steps) on 16 vCPUs, summing to 15 min."]}}